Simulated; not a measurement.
{"formula": "Ti2MnFe", "space_group": "P4/mmm", "property": "optical response and colour of a metal", "method": {"name": "r²SCAN", "program": "dft", "known_error": "In our tests on 21 metals, its reflectance near 633 nm missed the measured one by 4 percentage points in the median, but by 19 to 28 in copper, TiN and AuAl₂, and in an earlier test by 38 in VN."}, "notes": ["The spectrum is that of independent particles, without local fields or spin–orbit coupling. The free electrons' damping isn't calculated, but taken as 0.1 eV. The transitions between bands are smeared by 0.1 eV, and their lifetimes, which would smooth peaks and dips, are left out.", "A reflectance is a flat surface's at normal incidence, and the colour is that of its mirror reflection in daylight. They and ε are means over polarisations. The film is free-standing and has that mean ε, and the sunlight is AM1.5G. The sphere is far smaller than the wavelength, and a value for a range is a mean over photon energy. The dip is the lowest clear local minimum from 390 to 750 nm, and its place is only rough.", "These are the figures of the magnetic order that is given, and can change much with that order. The plasma energy and colour can be far off if the moments are false.", "The lowest plasmon is taken as the first energy at which ε₁ rises through zero with an ε₂ under 2, or under 5 if that zero is sharp. The strongest peak of energy loss can lie far higher. Over 8 eV ε₁ often grazes zero, so the plasmon can be many eV wide, and another zero could have counted. Its energy hasn't been tested against measurement.", "The remaining notes are on the crystal's structure and ground state.", "r²SCAN puts the magnetic metals Cr, Fe and Co too low in energy beside many of their compounds, so one that has been made can seem unstable, most of all where that element is among its competing phases.", "r²SCAN can give a metal moments that are too large, or that the real one lacks, and can choose the wrong order."], "structure": {"cell": {"a": 2.992, "c": 6.177}, "sites": [["Ti", "2g", 0, 0, 0.2608], ["Mn", "1c", 0.5, 0.5, 0], ["Fe", "1d", 0.5, 0.5, 0.5]], "relaxed_in": "r²SCAN", "starting_structure": "a calculated one from the Open Quantum Materials Database"}, "values": {"unscreened_plasma_energy_of_free_electrons_eV": 5.04, "polarisation_of_plasmon_and_onset": "none, as they are those of the mean ε", "lowest_plasmon_eV": 15.85, "interband_onset_eV": null, "reflectance_percent": {"450 nm": 47, "550 nm": 46, "633 nm": 47, "650 nm": 47}, "permittivity_at_633_nm": {"ε1": 3.7, "ε2": 16}, "dip_in_reflectance": {"wavelength_nm": 560, "reflectance_percent": 46}, "interband_ε2": {"0.5 eV": 62, "0.75 eV": 29, "1 eV": 29, "1.25 eV": 22, "1.5 eV": 17, "2 eV": 16, "3 eV": 19, "5 eV": 9.5}, "colour_CIELAB": {"L*": 73, "a*": 1, "b*": -2, "C*": 2}, "sunlight_absorbed_by_an_opaque_piece_percent": 44, "daylight_through_a_10_nm_film_percent": 27, "width_of_hyperbolic_range_eV": 0.0, "absorption_of_a_small_sphere_in_water_um2_per_um3": {"400 to 700 nm": 12, "700 to 1350 nm": 6.7}, "mean_interband_ε2_from_800_to_2500_nm": 28}, "ground_state": {"method": "r²SCAN", "program": "dft", "energy_above_hull_meV_per_atom": 9, "magnetic_order": "ferrimagnetic"}, "notes_on_the_results": {"notes": ["The free electrons' plasma energy is 5.04 eV (5.0 across c and 5.1 along c). The mean ε₁ first rises through zero at 1.66 eV, but with an ε₂ of 17 that is too damped to count as a plasmon. The lowest zero that is sharp, or has little loss, is the plasmon at 15.85 eV.", "Up to 8 eV, the mean ε₂ of the transitions between bands has local peaks of 24 at 3.9 eV and 4.8 at 7.6 eV. It is already over 1 at 0.3 eV, the lowest energy that is looked at, so no onset is given. A clear window, in which it stays under 1 just above the plasmon, is looked for only where the plasmon lies under 5 eV.", "The absorption of a small sphere of it in water has no strong, clear peak between 0.5 and 5 eV, but rises to 47 μm² per μm³ by 5 eV. The sphere's plasmon needs ε₁ near −3.5 and a small ε₂.", "From 3.79 eV to 3.89 eV, ε₁ is negative for one polarisation and positive for another. But to count as hyperbolic it has to be larger in size than ε₂ in both, and no such range is 0.05 eV wide. Within that stretch it comes nearest at 3.85 eV, where ε is −1.2 + 24i across c and 1.3 + 24i along c."]}, "run_times": {"this_property": ["r²SCAN single point with independent-particle optics (4 atoms, 3,872 k-points, 968-point k-mesh for the optics, 69 bands, k·p interpolation between the k-points, spin-polarised): 87 s on 4 vCPUs (AMD EPYC)."]}}